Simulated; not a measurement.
{"formula": "SmRu2", "space_group": "P6_3/mmc", "property": "surface energy and work function", "of": {"face": "(1 0 -1 1)", "terminations": ["Ru, with SmRu at 0.38 Å beneath it as cut", "SmRu, with Sm at 0.70 Å beneath it as cut"]}, "method": {"name": "r²SCAN on a slab", "program": "our DFT code", "known_error": "In our r²SCAN tests on four faces of Fe and Ni, work functions were 0.25 to 1.0 eV too low, and Fe's mean surface energy matched measurement; other magnets' are untested."}, "notes": ["Those differ slightly, which adds to the error of any difference between the runs, and can by itself fail a check.", "The slab was started in the crystal's magnetic order, and no other was tried at the face.", "The surface stress is rough: in our test on one face of a metal, it went from 0.8 to 1.9 N/m with the mesh and the thickness.", "The moments are sizes, for each element's outermost atoms, however deep those lie. Each is within a sphere whose radius is about 0.4 of its atom's shortest bond, so a change in that bond at the face changes the value by that alone.", "The slab's two sides differ, so its energy and stress are their means, and any pair of numbers is in the order of the terminations.", "The slab is bare and stoichiometric. A learned potential (PET-OMat) chose its cut and starting positions, from which r²SCAN relaxed it, with its middle held. A reconstruction may have been missed, and no other thickness was tried.", "The remaining notes are on the crystal's structure and ground state.", "Sm is calculated as trivalent, with its 4f electrons held in the core, so their moment and levels are left out. Its PAW file is pslibrary's, regenerated with an added f projector that was set by agreement with VASP."], "caution": "The crystal's structure or ground state is in some doubt; see the notes after the results.", "structure": {"cell": {"a": 5.261, "c": 9.059}, "sites": [["Sm", "4f", "1/3", "2/3", 0.0668], ["Ru", "2a", 0, 0, 0], ["Ru", "6h", 0.8306, 0.6612, 0.25]], "relaxed_in": "r²SCAN", "starting_structure": "a calculated one from the Materials Project", "slab": {"atoms": 36, "thickness_A": 12.2, "surface_cell": {"a": 5.26, "b": 10.48, "gamma": 75.5}}}, "values": {"mean_surface_energy_J_per_m2": 1.92, "work_function_eV": [3.33, 2.87], "mean_tensile_surface_stress_averaged_over_directions_N_per_m": 3.1, "outer_atoms_move_out_from_slab_middle_A": [{"Ru": -0.4}, {"Sm": -0.02, "Ru": -0.27}], "moment_within_spheres_of_topmost_atoms_μB": [{"Ru": 0.14}, {"Ru": 0.57}], "their_moment_within_spheres_in_the_crystal_μB": [{"Ru": 0.0}, {"Ru": 0.4}]}, "ground_state": {"method": "r²SCAN", "program": "our DFT code", "energy_above_hull_meV_per_atom": 0, "magnetic_order_without_4f_moments": "antiferromagnetic", "kind_of_order_is_decided_in_this_method": false}, "notes_on_the_results": {"notes": ["The cut breaks 31.9 Sm–Ru (3.10 to 3.11 Å), 16.9 Ru–Ru (2.67 to 2.74 Å) and 9.4 Sm–Sm (3.27 to 3.32 Å) bonds per nm², for the two new faces together.", "Another cut of this face gives 1.87 J/m².", "The remaining notes are on the crystal's structure and ground state.", "Learned potentials relaxed some other structures of this formula and put them higher, and DFT didn't calculate them, so one may still be lower.", "The magnetic order is undecided, since the lowest states are too close to rank with confidence. DFT often gives a metal weak moments, outside its 4f shells, that the real one lacks, so this one's may not be real. In the real crystal, ordered 4f spins can induce such weak moments, and set their order.", "The ground state leaves out spin–orbit coupling, which is strong on Ru, and can change or remove the moments, and with them the order and any gap."]}, "run_times": {"this_property": ["The learned potential PET-OMat, first guess at the structure, which DFT may not use (12 atoms): 9 s on 4 vCPUs (AMD EPYC).", "The learned potential PET-OMat, screening and relaxations of candidate slabs, 3 runs (at most 96 atoms): from 51 s (1 face) to 4.2 min (12 faces) on 16 vCPUs, summing to 6.5 min.", "Our DFT code, r²SCAN relaxation in a fixed cell (36 atoms, 28 k-points, spin-polarised, cell with vacuum, 6 steps): 9 s on one H100 GPU.", "Our DFT code, r²SCAN single point (36 atoms, 66 k-points, spin-polarised, cell with vacuum): 48 s on one H100 GPU.", "Our DFT code, r²SCAN single point (12 atoms, 990 k-points, spin-polarised): 1.7 min on 16 vCPUs (AMD EPYC).", "Our DFT code, r²SCAN single point (12 atoms, 968 k-points, spin-polarised): 4.4 min on 4 vCPUs (Intel Xeon Platinum 8488C).", "Our DFT code, r²SCAN single point (24 atoms, 528 k-points, spin-polarised): 13 s on one H100 GPU.", "Our DFT code, r²SCAN single point (24 atoms, 576 k-points, spin-polarised): 10 min on 32 vCPUs (Intel Xeon).", "Our DFT code, r²SCAN relaxation in a fixed cell, 5 runs (spin-polarised, cell with vacuum): from 5.0 min (24 atoms, 49 k-points, 4 steps) to 27 min (72 atoms, 16 k-points, 8 steps) on 16 vCPUs, summing to 68 min.", "Our DFT code, r²SCAN single point, 4 runs (spin-polarised): from 85 s (24 atoms, 121 k-points, cell with vacuum) to 8.4 min (36 atoms, 66 k-points, cell with vacuum) on 16 vCPUs (AMD EPYC), summing to 21 min.", "Our DFT code, r²SCAN single point (72 atoms, 36 k-points, spin-polarised, cell with vacuum): 16 min on 32 vCPUs (AMD EPYC).", "Together these used 40 vCPU-hours and 70 s of an H100.", "These runs were for 5 cuts of its faces together."]}}